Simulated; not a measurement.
{"material": "amorphous SiO₂/largely crystalline HfO₂ with an oxide layer of 75% Ge and 25% Sr", "family": "dipole layers between amorphous silica and largely crystalline hafnia", "design": {"dopant": "Ge", "codopant": "Sr", "share": 25}, "added_cations_1e14_per_cm2": {"Ge": 5.44, "Sr": 1.81}, "method": "Learned potentials made this structure. NEP89 quenched the two films, and PET-MAD relaxed them, and then, with every mass set to 25 u, melted the middle of the stack at 5000 K, held it at 3200 K for 4.5 ps, cooled it to 1400 K in 9 ps and then to 100 K, and relaxed it. r²SCAN at 500 eV (PAW, Γ point, dipole correction) then relaxed it for up to 12 steps, towards 0.12 eV/Å. Atoms tagged 0 stayed where the potentials put them, and those tagged 2 moved as one body. The undoped stacks' and crystalline oxides' values were calculated beforehand in the DFT code, with the same PAW files. A threshold shift is the vacuum step of a blank, which is the same stack with a layer of HfO₂, less this stack's.", "check_against_measurements": "This method missed its check: for six elements, differences between mean shifts were 0.32 V off, where 0.25 was allowed and predicting no change gives 0.44. That supports a large change's direction, and not its size. The other quantities are unchecked. No measured shift was compared for Ge. Measured with Sr alone, in other stacks: the most negative of five caps of unknown dose (Kirsch et al., Applied Physics Letters, 2008), whose shifts were 0.25 to 0.6 V in size (Sivasubramani et al., VLSI Symposium 2007).", "limits": "There is no silicon channel, gate metal or fixed charge, and the layer was put at the interface by hand. The potentials have no explicit long-range electrostatics. PET-MAD's energies favour large dipoles more than r²SCAN's do, so it probably exaggerates differences between layers. The slab's free faces can set its gap. The melt's height is fixed by an assumed volume for each oxide, which the added thickness mostly repeats.", "note": "This is one small glass. Its step scatters from glass to glass by 0.6 to 1.2 V, depending on the layer, so only the mean of many is a prediction. A state's shares are as the DFT code divides it among the atoms, and another division would give other shares.", "zero_of_the_shifts": "The blank only adds HfO₂ to HfO₂, which should shift nothing, yet its vacuum step lies 0.26 ± 0.05 V from that of the stack with no layer, for an unknown cause. So the zero of these shifts is unsure by about that much, and those from the blank were mostly more negative than the measured ones.", "threshold_shift_of_all_cells_V": {"mean": -0.5, "standard_error": 0.07, "cells": 128, "mean_from_the_stack_with_no_layer": -0.235}, "r2SCAN": {"vacuum_step_hafnia_less_silica_eV": -0.566, "slab_gap_eV": 4.08, "highest_filled_state_shares": {"O": 0.96, "Si": 0.0, "Hf": 0.04, "Ge": 0.0, "Sr": 0.0}, "lowest_empty_state_shares": {"O": 0.65, "Si": 0.07, "Hf": 0.07, "Ge": 0.17, "Sr": 0.03}, "threshold_shift_V": -0.711, "largest_force_left_eV_per_angstrom": 0.084, "dopants": {"Ge": {"effective_coordination_number": 3.97, "oxygen_bond_angstrom": 1.76, "share_of_its_oxygens_on_Si": 0.23, "share_of_its_oxygens_on_Hf": 0.64}, "Sr": {"effective_coordination_number": 5.56, "oxygen_bond_angstrom": 2.606, "share_of_its_oxygens_on_Si": 0.42, "share_of_its_oxygens_on_Hf": 0.5}}, "Si_O_Si_bridges": 44, "oxygens_on_one_Si": 8, "O_O_bonds": 0}, "structure_from_the_learned_potentials": {"cell_angstrom": [10.5, 10.5, 29.0], "elements": "O O O O O O Si O Si Si Si O O O O O Si Si Si O O O O O O Si Si Si O O O Si O O O O Si O O O O Si O O O O Si Si O O Si Si O O Si O O O O O Si Si Si Si O O O Si O O O Si O O Hf O O Hf Hf Hf O O O Hf O O O O Hf O O O Hf O O Hf O O O O Hf O Hf O O Hf O O O O O O Hf Hf Hf O Hf Hf O O O Hf Hf O Hf O O O Hf O Hf O O O O O O O O Hf Hf O O Hf Ge O Ge O O O O Ge O O Sr O Ge O O O Sr Ge O O O Ge", "tags": "0100011001001011101011011001110111101000011011110111000011000001101010102222111211211221221221212221112212222111221111111222111212112121212222111111111111111111111111", "positions_angstrom": [[2.609, 7.785, 8.156], [6.298, 7.639, 11.684], [5.663, 5.964, 8.373], [4.306, 8.141, 6.208], [8.296, 1.01, 6.044], [8.891, 8.113, 11.69], [9.452, 9.614, 12.057], [8.242, 5.737, 7.368], [5.286, 4.387, 8.307], [8.731, 4.215, 11.238], [10.488, 8.053, 6.322], [6.395, 3.799, 7.298], [3.327, 3.481, 10.335], [2.153, 3.563, 5.588], [5.702, 3.747, 9.74], [1.397, 9.946, 9.067], [2.288, 4.381, 11.113], [8.825, 5.439, 5.882], [1.309, 8.321, 8.927], [3.838, 4.085, 7.645], [4.617, 1.364, 9.856], [2.868, 5.833, 11.545], [0.274, 1.742, 5.878], [7.317, 2.085, 14.077], [3.969, 8.221, 10.712], [6.728, 1.001, 6.375], [0.624, 3.317, 6.122], [3.519, 8.944, 13.865], [7.821, 7.125, 9.549], [9.976, 10.349, 10.71], [6.477, 1.127, 8.003], [5.587, 0.307, 9.139], [5.931, 4.753, 14.391], [6.095, 9.947, 10.476], [8.15, 2.778, 11.718], [6.797, 8.0, 7.392], [0.254, 3.56, 9.237], [1.538, 8.068, 5.804], [9.853, 0.628, 8.072], [2.889, 5.972, 6.133], [6.051, 10.086, 5.951], [2.708, 7.439, 11.368], [0.622, 2.046, 9.763], [4.785, 4.361, 5.228], [2.582, 8.001, 12.898], [1.125, 4.654, 10.04], [4.734, 2.784, 10.618], [0.217, 0.505, 9.424], [9.567, 6.902, 5.584], [9.237, 3.97, 9.709], [5.295, 8.864, 11.41], [7.711, 7.106, 11.15], [9.976, 4.324, 5.552], [4.895, 9.647, 8.272], [7.15, 6.618, 8.185], [6.222, 2.207, 5.391], [1.876, 3.408, 12.355], [1.382, 7.726, 10.456], [7.487, 4.775, 5.119], [0.604, 3.731, 7.676], [3.409, 4.463, 6.111], [5.507, 8.925, 6.954], [6.265, 3.812, 5.677], [8.432, 1.778, 12.992], [4.103, 8.316, 15.233], [0.049, 7.833, 7.974], [4.922, 0.905, 14.753], [2.859, 7.511, 6.572], [7.795, 5.511, 11.485], [9.984, 9.557, 5.973], [4.789, 9.389, 12.894], [9.77, 0.587, 6.465], [8.849, 3.66, 21.867], [1.856, 8.912, 21.874], [7.1, 10.325, 22.352], [3.6, 1.266, 23.881], [9.07, 10.251, 18.127], [5.472, 2.834, 14.096], [8.735, 3.799, 19.768], [5.351, 2.412, 23.455], [1.884, 3.787, 18.097], [3.724, 3.045, 15.323], [3.605, 8.957, 23.832], [3.045, 7.55, 16.962], [1.774, 1.722, 16.038], [1.852, 6.19, 22.064], [7.102, 6.516, 23.877], [7.034, 5.002, 20.199], [7.101, 5.075, 22.351], [1.852, 3.662, 21.87], [8.32, 4.774, 17.96], [5.354, 3.658, 21.868], [3.601, 10.324, 22.356], [7.56, 2.294, 16.792], [8.851, 8.909, 21.871], [7.536, 1.056, 18.427], [0.103, 6.516, 23.879], [5.35, 0.938, 22.067], [7.102, 1.267, 23.877], [1.999, 9.051, 17.804], [1.888, 4.966, 19.58], [10.478, 4.812, 20.224], [8.85, 2.413, 23.452], [3.603, 3.707, 23.826], [3.642, 9.881, 19.894], [1.854, 7.661, 23.457], [1.852, 0.939, 22.066], [0.101, 1.267, 23.879], [3.603, 6.514, 23.877], [3.712, 4.822, 20.317], [5.348, 4.6, 18.104], [7.202, 7.731, 19.411], [0.101, 10.326, 22.355], [3.602, 5.075, 22.351], [8.939, 8.952, 19.733], [2.684, 5.748, 16.335], [5.615, 9.041, 19.405], [5.28, 3.564, 19.768], [7.031, 2.486, 19.736], [4.845, 7.584, 18.166], [3.902, 0.444, 17.152], [5.352, 7.662, 23.453], [1.852, 2.412, 23.455], [0.101, 8.958, 23.83], [6.549, 6.104, 18.289], [2.305, 6.786, 18.954], [7.176, 10.241, 20.206], [8.851, 0.936, 22.064], [1.996, 3.912, 16.135], [5.35, 8.91, 21.868], [0.135, 1.205, 17.403], [1.544, 1.044, 18.753], [5.352, 6.187, 22.062], [10.281, 3.076, 16.518], [7.099, 8.958, 23.827], [9.99, 2.073, 13.465], [7.102, 3.709, 23.829], [10.294, 7.616, 19.354], [0.098, 3.709, 23.826], [0.101, 5.077, 22.352], [8.852, 7.662, 23.456], [8.852, 6.188, 22.065], [0.113, 9.971, 20.318], [1.499, 8.577, 19.634], [0.828, 9.579, 14.831], [4.168, 2.009, 19.422], [7.145, 5.876, 14.919], [1.235, 7.996, 15.393], [9.944, 4.643, 12.27], [8.552, 4.778, 15.203], [8.359, 0.167, 12.67], [0.401, 3.54, 13.265], [0.86, 4.561, 14.566], [5.075, 2.71, 12.178], [10.198, 6.712, 13.917], [7.796, 7.224, 14.07], [8.636, 3.67, 16.578], [6.767, 6.714, 16.424], [10.256, 0.016, 15.762], [6.24, 10.088, 17.838], [6.447, 9.228, 15.433], [3.227, 0.739, 18.743], [9.397, 2.181, 18.814], [0.049, 9.272, 13.215], [2.519, 10.224, 14.355], [3.428, 1.21, 15.642]]}, "structure_after_r2SCAN": {"cell_angstrom": [10.5, 10.5, 29.0], "elements": "O O O O O O Si O Si Si Si O O O O O Si Si Si O O O O O O Si Si Si O O O Si O O O O Si O O O O Si O O O O Si Si O O Si Si O O Si O O O O O Si Si Si Si O O O Si O O O Si O O Hf O O Hf Hf Hf O O O Hf O O O O Hf O O O Hf O O Hf O O O O Hf O Hf O O Hf O O O O O O Hf Hf Hf O Hf Hf O O O Hf Hf O Hf O O O Hf O Hf O O O O O O O O Hf Hf O O Hf Ge O Ge O O O O Ge O O Sr O Ge O O O Sr Ge O O O Ge", "tags": "0100011001001011101011011001110111101000011011110111000011000001101010102222111211211221221221212221112212222111221111111222111212112121212222111111111111111111111111", "positions_angstrom": [[2.609, 7.785, 8.156], [6.258, 7.661, 11.625], [5.663, 5.964, 8.373], [4.306, 8.141, 6.208], [8.296, 1.01, 6.044], [8.884, 8.134, 11.621], [9.421, 9.625, 12.014], [8.242, 5.737, 7.368], [5.286, 4.387, 8.307], [8.69, 4.219, 11.202], [10.488, 8.053, 6.322], [6.395, 3.799, 7.298], [3.355, 3.575, 10.344], [2.153, 3.563, 5.588], [5.724, 3.738, 9.728], [1.414, 9.96, 9.034], [2.261, 4.408, 11.119], [8.825, 5.439, 5.882], [1.307, 8.333, 8.918], [3.838, 4.085, 7.645], [4.566, 1.403, 9.802], [2.786, 5.866, 11.6], [0.274, 1.742, 5.878], [7.293, 2.068, 14.032], [3.929, 8.216, 10.692], [6.728, 1.001, 6.375], [0.624, 3.317, 6.122], [3.446, 9.049, 13.809], [7.819, 7.125, 9.542], [10.006, 10.359, 10.695], [6.477, 1.127, 8.003], [5.556, 0.331, 9.13], [5.893, 4.819, 14.261], [6.046, 9.991, 10.474], [8.099, 2.781, 11.667], [6.797, 8.0, 7.392], [0.249, 3.567, 9.235], [1.538, 8.068, 5.804], [9.853, 0.628, 8.072], [2.889, 5.972, 6.133], [6.051, 10.086, 5.951], [2.659, 7.466, 11.369], [0.634, 2.056, 9.751], [4.785, 4.361, 5.228], [2.514, 8.076, 12.872], [1.119, 4.671, 10.022], [4.726, 2.805, 10.603], [0.236, 0.517, 9.412], [9.567, 6.902, 5.584], [9.224, 3.963, 9.68], [5.252, 8.881, 11.378], [7.688, 7.114, 11.151], [9.976, 4.324, 5.552], [4.895, 9.647, 8.272], [7.15, 6.618, 8.185], [6.222, 2.207, 5.391], [1.832, 3.389, 12.313], [1.346, 7.743, 10.44], [7.487, 4.775, 5.119], [0.604, 3.731, 7.676], [3.409, 4.463, 6.111], [5.507, 8.925, 6.954], [6.265, 3.812, 5.677], [8.394, 1.774, 12.929], [4.008, 8.452, 15.191], [0.049, 7.833, 7.974], [4.833, 0.974, 14.686], [2.859, 7.511, 6.572], [7.744, 5.507, 11.443], [9.984, 9.557, 5.973], [4.734, 9.438, 12.842], [9.77, 0.587, 6.465], [8.715, 3.888, 21.736], [1.722, 9.14, 21.743], [6.965, 10.553, 22.222], [3.465, 1.494, 23.751], [8.932, 10.479, 18.008], [5.474, 2.882, 14.068], [8.598, 4.028, 19.643], [5.217, 2.64, 23.324], [1.769, 3.951, 17.987], [3.73, 3.158, 15.292], [3.471, 9.185, 23.702], [2.861, 7.722, 16.885], [1.685, 1.873, 15.895], [1.718, 6.418, 21.934], [6.968, 6.744, 23.746], [6.898, 5.243, 20.053], [6.967, 5.303, 22.22], [1.718, 3.89, 21.739], [8.214, 4.983, 17.821], [5.22, 3.886, 21.738], [3.466, 10.552, 22.225], [7.378, 2.524, 16.684], [8.717, 9.137, 21.74], [7.394, 1.284, 18.336], [-0.032, 6.744, 23.748], [5.216, 1.166, 21.936], [6.967, 1.495, 23.746], [1.843, 9.256, 17.773], [1.751, 5.106, 19.478], [10.34, 5.023, 20.098], [8.716, 2.641, 23.322], [3.468, 3.935, 23.696], [3.52, 10.102, 19.815], [1.719, 7.889, 23.326], [1.718, 1.167, 21.935], [-0.034, 1.495, 23.749], [3.469, 6.742, 23.747], [3.59, 5.033, 20.186], [5.22, 4.82, 17.964], [7.073, 7.959, 19.269], [-0.033, 10.554, 22.224], [3.468, 5.303, 22.22], [8.802, 9.167, 19.611], [2.599, 5.91, 16.208], [5.483, 9.251, 19.289], [5.149, 3.789, 19.633], [6.91, 2.724, 19.636], [4.72, 7.788, 18.06], [3.726, 0.506, 17.048], [5.218, 7.89, 23.322], [1.717, 2.64, 23.324], [-0.034, 9.186, 23.7], [6.42, 6.321, 18.148], [2.129, 6.935, 18.814], [7.045, 10.47, 20.081], [8.717, 1.164, 21.934], [1.994, 4.059, 16.044], [5.216, 9.138, 21.737], [0.024, 1.369, 17.325], [1.438, 1.306, 18.67], [5.218, 6.415, 21.932], [10.165, 3.199, 16.398], [6.965, 9.186, 23.696], [9.956, 2.061, 13.386], [6.967, 3.937, 23.698], [10.124, 7.801, 19.248], [-0.036, 3.937, 23.695], [-0.033, 5.305, 22.221], [8.718, 7.89, 23.325], [8.718, 6.416, 21.934], [-0.014, 10.173, 20.177], [1.342, 8.719, 19.572], [0.771, 9.696, 14.779], [4.11, 2.204, 19.197], [7.067, 5.993, 14.774], [1.189, 8.128, 15.394], [9.901, 4.638, 12.228], [8.489, 4.922, 15.087], [8.305, 0.175, 12.577], [0.356, 3.539, 13.226], [0.83, 4.619, 14.473], [5.072, 2.7, 12.156], [10.164, 6.742, 13.943], [7.763, 7.271, 13.866], [8.539, 3.835, 16.476], [6.661, 6.867, 16.252], [10.193, 0.124, 15.701], [6.111, 10.314, 17.734], [6.308, 9.402, 15.417], [3.103, 0.917, 18.636], [9.251, 2.404, 18.681], [-0.017, 9.299, 13.2], [2.435, 10.332, 14.25], [3.341, 1.337, 15.559]]}, "run_times": ["melt and quench of 2 cells with the learned potential PET-MAD, 64 runs (166 atoms): 2,012 to 7,295 s each on 4 vCPUs (AMD EPYC, Intel Xeon).", "r²SCAN relaxation, 128 runs (166 atoms): 103 to 1,021 s each on 16 vCPUs (AMD EPYC, Intel Xeon).", "HSE06 single point, 4 runs (166 atoms): 735 to 802 s each on 16 vCPUs (AMD EPYC, Intel Xeon)."]}